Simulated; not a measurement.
{"formula": "AuScSnSe3", "space_group": "Pnma", "property": "Mössbauer parameters", "of": {"nucleus": "119Sn"}, "method": {"name": "r²SCAN+rVV10", "program": "dft", "known_error": "In our tests its isomer shifts missed 27 measured ones by 0.12 mm/s on average, and its splittings were typically a quarter off, and too large for tin(II)."}, "notes": ["The parameters are for atoms at rest. Velocities are for the γ ray of 23.87 keV. The splitting has the sign of eQVzz, for the excited level's tabulated quadrupole moment Q of −132 mb (Stone, IAEA, INDC(NDS)-0833, 2021).", "The isomer shift is against CaSnO₃ or SnO₂, from the density at the nucleus by a straight line that is fitted to the measured shifts of 27 sites. How well it ranks similar crystals hasn't been tested.", "Spin–orbit coupling is left out, which can move the gradients at and beside Au and Sn. In our tests it moved some heavy elements' by next to nothing, and Bi's in Bi₂Se₃ by over half."], "caution": "The crystal's structure or ground state is in some doubt; see the notes after the results.", "values": {"sites": {"Sn": {"isomer_shift_mm_per_s": 2.99, "quadrupole_splitting_mm_per_s": -1.2, "Vzz_1e21_V_per_m2": 13.2, "asymmetry": 0.77, "Vzz_axis": "at 77° to its shortest bond (to Se)"}}}, "structure": {"cell": {"a": 12.078, "b": 3.897, "c": 12.547}, "sites": [["Au", "4c", 0.1982, 0.25, 0.1025], ["Sc", "4c", 0.4773, 0.25, 0.8498], ["Sn", "4c", 0.3307, 0.25, 0.4309], ["Se", "4c", 0.0177, 0.25, 0.1964], ["Se", "4c", 0.2578, 0.25, 0.8023], ["Se", "4c", 0.3982, 0.25, 0.0552]], "relaxed_in": "r²SCAN+rVV10", "starting_structure": "a calculated one from the Open Quantum Materials Database"}, "ground_state": {"method": "r²SCAN+rVV10", "program": "dft", "energy_above_hull_meV_per_atom": 116, "magnetic_order": "none"}, "notes_on_the_results": {"notes": ["By Löwdin's projections, Sn's valence shell holds 1.77 s and 1.99 p electrons, of which the p orbital along the axis of Vzz holds 0.55 electrons, and the two across it 0.72 each on average. These counts move charge from anions to cations, so they compare only between sites with like neighbours, and to about 0.03 electron. In our tests an imbalance of under 0.2 electron followed the gradient poorly. In a few test crystals an s electron was worth about +3.6 mm/s of shift, and a p electron −0.4.", "The remaining notes are on the crystal's structure and ground state.", "At its size, the gap in r²SCAN+rVV10 is typically 20 to 40% too narrow, by our tests, and can be under half the real one."]}, "run_times": {"this_property": ["r²SCAN+rVV10 single point with electric field gradients (24 atoms, 90 k-points): 13 s on 16 vCPUs (AMD EPYC).", "r²SCAN+rVV10 single point (24 atoms, 90 k-points): 30 s on 16 vCPUs (AMD EPYC).", "Together these used 11 vCPU-minutes."]}}